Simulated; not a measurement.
{"formula": "SrSc2Te4", "space_group": "Pnma", "property": "relaxed structure and formation energy", "method": {"name": "r²SCAN+rVV10", "program": "dft", "known_error": "On compounds with a large volume per atom in our tests, it missed measured formation enthalpies by 0.06 eV per atom and volumes by 1.7% on average. Its competing phases and elements may have used any of our builds. Put on one zero, their energies agreed within 0.13 meV per atom in nine of ten, but about one magnetic run in fifty ended in another state."}, "notes": ["A learned potential took the relaxation's first steps, and DFT finished it. No distortion of lower symmetry was looked for, except any that an order of spins or orbitals brings, so the crystal may be unstable against one.", "The values with spin–orbit coupling rest on a further run, with no atom moved. All the others leave it out.", "The hull is built from a list of measured and predicted phases of these elements, in the same method. Most of those were relaxed by a learned potential and then loosely by DFT, which in a few left the potential's cell as it was.", "In our tests the cohesive energies of 22 transition metals missed by 0.4 eV per atom on average, and a compound carries its elements' errors in proportion.", "A label such as Sc1 counts that element's sites, in the structure's order.", "The formation energy is relative to fcc Sr (ferromagnetic in r²SCAN+rVV10, unlike the real metal; the moments lower that metal by about 8 meV per Sr atom), hcp Sc (ferromagnetic in r²SCAN+rVV10, unlike the real metal; the moments lower that metal by about 40 meV per Sc atom) and trigonal Te.", "Our list of phases has no other structure of this formula, so none was compared.", "Without spin–orbit coupling, a narrow gap in r²SCAN+rVV10 of a compound of Sb, Te, Hg or Tl can be too wide as well as too narrow.", "With spin–orbit coupling a gap in r²SCAN+rVV10 is usually too narrow, so it needn't be nearer the real one than the gap without."], "caution": "Some of these results are doubtful; see the notes after them.", "values": {"formation_energy_eV_per_atom": -1.62, "energy_above_hull_meV_per_atom": 0, "cohesive_energy_eV_per_atom": 4.53, "band_gap_eV": 0.69, "gap_is_direct": true, "least_direct_gap_eV": 0.69, "density_g_per_cm3": 5.32, "volume_Å3_per_atom": 30.65, "magnetic_order": "none", "formation_energy_with_spin_orbit_eV_per_atom": -1.611, "band_gap_with_spin_orbit_eV": 0.49, "least_direct_gap_with_spin_orbit_eV": 0.49, "dimensions_of_bonding": 3, "is_polar": false, "nearest_neighbours_Å": {"Sc–Te": 2.89, "Sr–Te": 3.37}, "neighbours": {"Sr": "8 Te at 3.37 to 3.62 Å", "Sc1 and Sc2": "6 Te at 2.89 to 2.98 Å [ScTe₆ octahedron, angles 86 to 97°]", "Te1, Te3 and Te4": "3 Sc at 2.89 to 2.93 Å and 2 Sr at 3.37 to 3.62 Å", "Te2": "3 Sc (2 at 2.97 and 1 at 2.98 Å) and 2 Sr at 3.39 Å"}, "lowest_mixture_of_other_formulas": [{"formula": "Sc2Te3", "space_group": "Fddd", "share_of_atoms": 0.714, "formation_energy_eV_per_atom": -1.442, "structure_is_from": "the Materials Project"}, {"formula": "SrTe", "space_group": "Fm-3m", "share_of_atoms": 0.286, "formation_energy_eV_per_atom": -2.04, "structure_is_from": "the Materials Project"}], "energy_above_that_mixture_meV_per_atom": -7}, "structure": {"cell": {"a": 13.203, "b": 4.229, "c": 15.368}, "sites": [["Sr", "4c", 0.238, 0.25, 0.1729], ["Sc", "4c", 0.0536, 0.25, 0.3883], ["Sc", "4c", 0.0845, 0.25, 0.9059], ["Te", "4c", 0.0933, 0.25, 0.5735], ["Te", "4c", 0.2981, 0.25, 0.8424], ["Te", "4c", 0.3757, 0.25, 0.5324], ["Te", "4c", 0.4682, 0.25, 0.2857]], "relaxed_in": "r²SCAN+rVV10", "before_relaxation": {"source": "a calculated one from the Materials Project", "space_group": "Pnma", "cell": {"a": 13.28, "b": 4.262, "c": 15.465}, "sites": [["Sr", "4c", 0.2382, 0.25, 0.1732], ["Sc", "4c", 0.0536, 0.25, 0.3882], ["Sc", "4c", 0.0842, 0.25, 0.9058], ["Te", "4c", 0.0926, 0.25, 0.5734], ["Te", "4c", 0.2983, 0.25, 0.8427], ["Te", "4c", 0.3764, 0.25, 0.5321], ["Te", "4c", 0.4682, 0.25, 0.2858]]}}, "notes_on_the_results": {"notes": ["With a gap as narrow as this crystal's, r²SCAN+rVV10 can put the wrong valley lowest, as it does in Ge.", "Through its 8 Te, Sr shares faces with 2 Sr and 2 Sc, edges with 5 Sc, and corners with 2 Sr and 8 Sc. Through its 6 Te, Sc1 shares faces with 2 Sr, edges with 4 Sc, and corners with 6 Sr and 4 Sc (Sc–Te–Sc 123 to 133°). Through its 6 Te, Sc2 shares edges with 5 Sr and 4 Sc, and corners with 2 Sr and 4 Sc (Sc–Te–Sc 123 to 133°).", "The relaxed crystal is itself among the listed phases, one from the Materials Project, and the Materials Project or the COD lists a sample in its space group.", "No moments survive from a start with parallel spins.", "The band gap is direct, at Γ.", "Its band edges weren't searched for again with spin–orbit coupling, so its gap with that may be too wide."]}, "run_times": {"relaxation_and_ground_state": ["The learned potential PET-MAD, first guess at the structure, which DFT may not use (28 atoms): 13 s on 4 vCPUs (AMD EPYC).", "r²SCAN+rVV10 single point, 3 runs (28 atoms): from 19 s (48 k-points) to 21 s (60 k-points) on 16 vCPUs, summing to 61 s.", "r²SCAN+rVV10 single point (28 atoms, 20 k-points): 31 s on 4 vCPUs (AMD EPYC).", "r²SCAN+rVV10 relaxation (28 atoms, 24 k-points, 5 steps): 26 s on 16 vCPUs (AMD EPYC).", "r²SCAN+rVV10 single point with band energies, 2 runs (28 atoms, 28 k-points): 18 s (bands at 4 k-points) and 58 s (bands at 63 k-points) on 16 vCPUs.", "r²SCAN+rVV10+SOC single point with band energies, 2 runs (28 atoms, 20 k-points, bands at 10 k-points): 61 to 75 s each on 16 vCPUs (AMD EPYC).", "Together these used 83 vCPU-minutes."]}}